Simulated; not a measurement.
{"formula": "Ti3IrCu2", "space_group": "Cmmm", "property": "orbital make-up of the electronic states", "method": {"name": "r²SCAN, with Löwdin's projections of the states", "program": "our DFT code", "known_error": "In our tests on 61 crystals, our DFT code and VASP agreed within 0.05 eV on a centre and 1 point on a share nine times in ten, but another choice of orbitals often changes a share by 10 to 60% of itself, and typically moves a centre by 0.1 eV, or by 0.3 for an early metal's d and 0.7 for a metal's p."}, "notes": ["Our DFT code projects the states on free atoms' orbitals, made orthogonal by Löwdin's method, and our own script averages over energy, so counts and shares are approximate.", "A shell's centre is the mean energy of the middle 80% of its filled states, over all its element's atoms, and its marks are the means around their 10% and 90% points. Its count includes its share of the bonds, so a formally empty shell has one too.", "Energies are from the Fermi level, and states are counted down to −12 eV, or −17 for Ti 3d. A shell may have gaps between its marks, so its centre is a mean and needn't be a level. Weight in a distant band can pull a mark far out, and the centre too.", "Densities of states are of both spins, and are converged to about 5%, except beside narrow peaks and in dips. Those at the Fermi level are averaged over about 0.1 eV, so beside a steep edge they take in its tail.", "The rest of the states lies in shells that aren't named, such as most elements' outer s, or in no orbital, as between the atoms. Most metals' empty p shells aren't projected on, so their neighbours' counts and shares take in part of that weight.", "These states are calculated without spin–orbit coupling, which would split Ir 5d.", "The remaining notes are on the crystal's structure and ground state.", "r²SCAN can give a metal moments that are too large, or that the real one lacks, and can choose the wrong order."], "values": {"filled_shells": {"Ti 3d": {"electrons_per_atom": 2.9, "centre_eV": -2.15, "lower_mark_eV": -4.8, "upper_mark_eV": -0.3}, "Ir 5d": {"electrons_per_atom": 8.0, "centre_eV": -3.75, "lower_mark_eV": -5.2, "upper_mark_eV": -2.2}, "Cu 3d": {"electrons_per_atom": 9.6, "centre_eV": -3.58, "lower_mark_eV": -4.4, "upper_mark_eV": -2.5}}, "states_at_the_fermi_level_per_eV_per_atom": 0.74, "mean_states_per_eV_per_atom_in_ranges_from_the_fermi_level": {"−1.5 to 0 eV": 0.72, "−0.3 to 0 eV": 0.64, "0 to 0.3 eV": 0.72, "0 to 1.5 eV": 1.22}, "shares_at_the_fermi_level_percent": {"Ti 3d": 72, "Cu 3d": 8, "Ir 5d": 6, "the rest": 15}, "states_at_the_fermi_level_per_eV_per_atom_of_its_element": {"Ti 3d": 1.06, "Ir 5d": 0.26, "Cu 3d": 0.17}}, "structure": {"cell": {"a": 4.357, "b": 13.21, "c": 3.012}, "sites": [["Ti", "2a", 0, 0, 0], ["Ti", "4i", 0, 0.3267, 0], ["Ir", "2c", 0.5, 0, 0.5], ["Cu", "4j", 0, 0.158, 0.5]], "relaxed_in": "r²SCAN", "starting_structure": "a calculated one from the Alexandria database"}, "ground_state": {"method": "r²SCAN", "program": "our DFT code", "energy_above_hull_meV_per_atom": 53, "magnetic_order": "antiferromagnetic"}, "notes_on_the_results": {"notes": ["Within 1.5 eV of the Fermi level the density of states, per eV and atom and averaged over about 0.1 eV, is highest (1.73) at +1.00 eV. Within 1.5 eV of the Fermi level it is lowest (0.51) at −1.25 eV."]}, "run_times": {"this_property": ["Our DFT code, r²SCAN single point with density of states (12 atoms, 288 k-points, 1,650-point k-mesh for the density of states, spin-polarised): 57 s on 16 vCPUs (AMD EPYC)."]}}